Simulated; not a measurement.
{"formula": "LiYbAlF6", "space_group": "P-31c", "property": "orbital make-up of the electronic states", "method": {"name": "r²SCAN, with Löwdin's projections of the states", "program": "our DFT code", "known_error": "In our tests on 61 crystals, our DFT code and VASP agreed within 0.05 eV on a centre and 1 point on a share nine times in ten, but another choice of orbitals often changes a share by 10 to 60% of itself, and typically moves a centre by 0.1 eV, or by 0.3 for an early metal's d and 0.7 for a metal's p."}, "notes": ["Our DFT code projects the states on free atoms' orbitals, made orthogonal by Löwdin's method, and our own script averages over energy, so counts and shares are approximate.", "A shell's centre is the mean energy of the middle 80% of its filled states, over all its element's atoms, and its marks are the means around their 10% and 90% points. Its count includes its share of the bonds, so a formally empty shell has one too.", "Energies are from the valence-band top, and states are counted down to −12 eV. A shell may have gaps between its marks, so its centre is a mean and needn't be a level. Weight in a distant band can pull a mark far out, and the centre too.", "The shares of the highest filled and the lowest empty state are means over any states that are degenerate with them. Those within 0.3 eV can differ, since a flatter band nearby can outweigh that state.", "The d shell of Yb is wide enough to take in part of the neighbours' states, so its weight in the filled states can be too high.", "These states are calculated without spin–orbit coupling, which would split Yb 4f, and could mix or swap the make-up of the band edges.", "The remaining notes are on the crystal's structure and ground state.", "r²SCAN binds trivalent Yb too weakly, by about 0.6 eV for each Yb atom beyond its usual error, and divalent YbCl₂ by 0.4, in our tests against measurement.", "r²SCAN puts ytterbium's filled 4f states too high, so the real gap may be much wider than r²SCAN's.", "With spin–orbit coupling a gap in r²SCAN is usually too narrow, so it needn't be nearer the real one than the gap without."], "caution": "Some of these results are doubtful; see the notes after them.", "values": {"filled_shells": {"Yb 5d": {"electrons_per_atom": 0.6, "centre_eV": -9.81, "lower_mark_eV": -10.9, "upper_mark_eV": -8.6}, "Yb 4f": {"electrons_per_atom": 14.0, "centre_eV": -0.04, "lower_mark_eV": -0.1, "upper_mark_eV": 0.0}, "Al 3p": {"electrons_per_atom": 0.5, "centre_eV": -10.77, "lower_mark_eV": -11.1, "upper_mark_eV": -9.8}, "F 2p": {"electrons_per_atom": 5.4, "centre_eV": -9.32, "lower_mark_eV": -10.8, "upper_mark_eV": -8.2}}, "shares_within_0.3_eV_of_the_valence_band_top_percent": {"Yb 4f": 100}, "shares_within_0.3_eV_of_the_conduction_band_bottom_percent": {"F 2p": 2, "Yb 5d": 1, "Al 3p": 1, "the rest": 96}, "shares_of_the_highest_filled_state_percent": {"Yb 4f": 99, "F 2p": 1}, "shares_of_the_lowest_empty_state_percent": {"Yb 5d": 1, "the rest": 99}}, "structure": {"cell": {"a": 5.019, "c": 9.845}, "sites": [["Li", "2c", "1/3", "2/3", 0.25], ["Yb", "2b", 0, 0, 0], ["Al", "2d", "2/3", "1/3", 0.25], ["F", "12i", 0.0287, 0.3797, 0.6453]], "relaxed_in": "r²SCAN", "starting_structure": "a calculated one from the Materials Project"}, "ground_state": {"method": "r²SCAN", "program": "our DFT code", "energy_above_hull_meV_per_atom": 0, "magnetic_order": "none"}, "notes_on_the_results": {"notes": ["What a shell has below the lowest energy that is counted, as in the 2s bands of N, O and F, is left out, so its count can be short. That limit may run through a band here, so the marks and centres of Al 3p and F 2p may depend on it.", "The rest of the states lies in shells that aren't named, such as most elements' outer s, or in no orbital, as between the atoms. At the conduction-band bottom it is so large that the named shells are a poor description. Most metals' empty p shells aren't projected on, so their neighbours' counts and shares take in part of that weight."]}, "run_times": {"this_property": ["Our DFT code, r²SCAN single point with density of states (18 atoms, 147 k-points, 1,014-point k-mesh for the density of states): 15 s on 16 vCPUs (AMD EPYC)."]}}